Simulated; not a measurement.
{"formula": "Pd3Ag5", "space_group": "Cmmm", "property": "plasma frequency and Fermi velocity", "method": {"name": "r²SCAN", "program": "The DFT code and BoltzTraP2 26.3.1", "known_error": "In our tests on 28 metals, its plasma frequencies missed the measured ones by 13% in the median and were mostly too high, most of all in the magnets Fe and FeSn, at 1.7 and 2.6 times the measured."}, "notes": ["BoltzTraP2 interpolated the bands from 4852 irreducible k-points. The sums over the Fermi surface are at 300 K, without spin–orbit coupling. The plasma frequency is Drude's, unscreened. All electrons are taken to have one mean free path λ, which isn't calculated. Correlations that make electrons heavier are left out."], "values": {"plasma_frequency_eV": 6.7, "rms_fermi_velocity_1e5_m_per_s": 10.2, "resistivity_times_mean_free_path_1e-16_ohm_m2": 11.4, "lowest_plasma_frequency_eV": 6.67, "highest_plasma_frequency_eV": 6.73, "resistivity_times_mean_free_path_along_best_axis_1e-16_ohm_m2": 11.0, "resistivity_times_mean_free_path_along_worst_axis_1e-16_ohm_m2": 11.8}, "structure": {"cell": {"a": 7.892, "b": 8.112, "c": 4.071}, "sites": [["Pd", "2a", 0, 0, 0], ["Pd", "4j", 0, 0.2511, 0.5], ["Ag", "2b", 0.5, 0, 0], ["Ag", "4e", 0.25, 0.25, 0], ["Ag", "4h", 0.2458, 0, 0.5]], "relaxed_in": "r²SCAN", "starting_structure": "a calculated one from the Alexandria database"}, "ground_state": {"method": "r²SCAN", "program": "dft", "energy_above_hull_meV_per_atom": 4, "magnetic_order": "none"}, "notes_on_the_results": {"notes": ["The plasma frequency is 6.73 eV along b, 6.69 along c and 6.67 along a, with a root mean square of 6.70. On their own k-mesh, these sums have 0.27 states per eV and atom at the Fermi level.", "The resistivity times λ is 11.0 × 10⁻¹⁶ Ω m² along b, 11.4 along c and 11.8 along a, with a harmonic mean of 11.4."]}, "run_times": {"this_property": ["r²SCAN single point with band energies (8 atoms, 350 k-points, bands at 97 k-points): 27 s on 4 vCPUs (AMD EPYC).", "r²SCAN single point with band energies, 13 runs (8 atoms, 350 k-points): from 10 s (bands at 320 k-points) to 24 s (bands at 971 k-points) on 16 vCPUs (AMD EPYC), summing to 3.4 min.", "BoltzTraP2, band interpolation and Boltzmann transport, 4 runs (8 atoms, 4 bands): from 9 s (625 irreducible k-points) to 21 s (1,782 irreducible k-points) on 4 vCPUs (AMD EPYC), summing to 50 s.", "BoltzTraP2, band interpolation and Boltzmann transport (8 atoms, 4 bands, 4,852 irreducible k-points): 69 s on 32 vCPUs (AMD EPYC).", "Together these used 97 vCPU-minutes."]}}